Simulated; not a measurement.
{"formula": "ScTiV2O6", "space_group": "R3", "property": "effective masses", "method": {"name": "r²SCAN+U without spin–orbit coupling or phonons, as the bare bands' conductivity masses, averaged over each edge's carriers at 300 K", "program": "The DFT code and BoltzTraP2 26.3.1"}, "notes": ["A carrier's mass is the harmonic mean over directions.", "The distance to the next band is the least at one k-point, among the states within 0.1 eV of the edge.", "The moments are held in their order, which a real crystal may have lost at 300 K. Another order, even of nearly the same energy, can halve or double a heavy mass.", "Values are capped at 50 mₑ. A heavier mass is only rough, and the interpolation's noise can make it far too light.", "These masses can depend strongly on the U, and with the same U two codes differed by a quarter in one of our tests. Real carriers in such a crystal may hop as small polarons, which are left out.", "The remaining notes are on the crystal's structure and ground state.", "In our tests on oxides, the gap in r²SCAN with a U missed measured ones by 0.5 eV on average, and was about as often too wide as too narrow.", "r²SCAN+U can choose the wrong magnetic order, or give one to a crystal that really has none."], "caution": "Some of these results are doubtful; see the notes after them.", "structure": {"cell": {"a": 5.14, "c": 13.99}, "sites": [["Sc", "3a", 0, 0, 0], ["Ti", "3a", 0, 0, 0.4984], ["V", "3a", 0, 0, 0.2965], ["V", "3a", 0, 0, 0.7957], ["O", "9b", 0.0171, 0.6743, 0.5601], ["O", "9b", 0.0422, 0.3753, 0.062]], "relaxed_in": "r²SCAN+U (U = 1.4 eV on Ti and 1 eV on V)", "starting_structure": "a calculated one from the Alexandria database"}, "values": {"electron_mass_mₑ": "over 50", "electron_masses_by_direction_mₑ": {"in the ab plane": "over 50", "along c": "over 50"}, "electron_density_of_states_mass_mₑ": 28, "effective_density_of_conduction_states_at_300_K_per_cm3": 3.7e+21, "distance_to_the_next_conduction_band_of_its_spin_eV": 0.45, "hole_mass_mₑ": 27, "hole_masses_by_direction_mₑ": {"in the ab plane": 19, "along c": "over 50"}, "hole_density_of_states_mass_mₑ": 22, "effective_density_of_valence_states_at_300_K_per_cm3": 2.6e+21, "distance_to_the_next_valence_band_of_its_spin_eV": 0.0}, "ground_state": {"method": "r²SCAN+U", "program": "dft", "energy_above_hull_meV_per_atom": 31, "magnetic_order": "antiferromagnetic"}, "notes_on_the_results": {"notes": ["Electrons: 66 mₑ in the ab plane and 73 along c, with a harmonic mean of 68. Their density-of-states mass, with all bands and valleys, is 27.8 mₑ. At the edge's own wavevector, the next band of its spin lies 0.72 eV higher. Among the states within 0.1 eV of the edge, that vertical distance falls to about 0.45 eV.", "Holes: 18.6 mₑ in the ab plane and 670 along c, with a harmonic mean of 27.5. Their density-of-states mass, with all bands and valleys, is 22.1 mₑ. At the edge's own wavevector, the next band of its spin lies 0.30 eV lower. Among the states within 0.1 eV of the edge, that vertical distance falls to zero.", "The gap of these bands, 0.61 eV, is well under HSE06's, 1.43, but HSE06 can overstate the gaps of such compounds, so either may be the nearer.", "The magnetic cell is twice as large as the crystal's primitive cell. That folds the bands, so the next band can be the same one, brought from another wavevector."], "on_the_method": {"known_error": "We have no test on magnets or on bands as narrow as its electrons' and holes', whose masses depend strongly on the functional and the U, and whose real carriers often hop as small polarons."}}, "run_times": {"this_property": ["r²SCAN+U single point with band energies, 5 runs (20 atoms, 256 k-points, spin-polarised): from 17 s (bands at 2 k-points) to 97 s (bands at 320 k-points) on 16 vCPUs (AMD EPYC), summing to 4.1 min.", "BoltzTraP2, band interpolation and Boltzmann transport (20 atoms, 10 bands, 49 irreducible k-points): 6 s on 4 vCPUs (AMD EPYC).", "Together these used 67 vCPU-minutes."]}}